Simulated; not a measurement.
{"formula": "RbLi2ScSb2", "space_group": "P-3m1", "property": "relaxed structure and formation energy", "method": {"name": "r²SCAN+rVV10", "program": "dft"}, "notes": ["A learned potential took the relaxation's first steps, and DFT finished it. No distortion of lower symmetry was looked for, except any that an order of spins or orbitals brings, so the crystal may be unstable against one.", "The values with spin–orbit coupling rest on a further run, with no atom moved. All the others leave it out.", "The hull is built from a list of measured and predicted phases of these elements, in the same method. Most of those were relaxed by a learned potential and then loosely by DFT, which in a few left the potential's cell as it was.", "In our tests the cohesive energies of 22 transition metals missed by 0.4 eV per atom on average, and a compound carries its elements' errors in proportion.", "The formation energy is relative to bcc Rb, bcc Li, hcp Sc (ferromagnetic in r²SCAN+rVV10, unlike the real metal; the moments lower that metal by about 40 meV per Sc atom) and rhombohedral Sb.", "Our list of phases has no other structure of this formula, so none was compared.", "Without spin–orbit coupling, a narrow gap in r²SCAN+rVV10 of a compound of Sb, Te, Hg or Tl can be too wide as well as too narrow.", "With spin–orbit coupling a gap in r²SCAN+rVV10 is usually too narrow, so it needn't be nearer the real one than the gap without."], "caution": "Some of these results are doubtful; see the notes after them.", "structure": {"cell": {"a": 4.611, "c": 8.68}, "sites": [["Rb", "1a", 0, 0, 0], ["Li", "2d", "1/3", "2/3", 0.3301], ["Sc", "1b", 0, 0, 0.5], ["Sb", "2d", "1/3", "2/3", 0.6861]], "relaxed_in": "r²SCAN+rVV10", "before_relaxation": {"source": "a calculated one, made by putting other elements into a structure from the Materials Project or the Crystallography Open Database and relaxing it with the learned potential PET-OMat", "space_group": "P-3m1", "cell": {"a": 4.652, "c": 8.741}, "sites": [["Rb", "1a", 0, 0, 0], ["Li", "2d", "1/3", "2/3", 0.3378], ["Sc", "1b", 0, 0, 0.5], ["Sb", "2d", "1/3", "2/3", 0.6869]]}}, "values": {"formation_energy_eV_per_atom": -0.819, "energy_above_hull_meV_per_atom": 37, "cohesive_energy_eV_per_atom": 3.13, "band_gap_eV": 0.64, "gap_is_direct": false, "least_direct_gap_eV": 0.71, "density_g_per_cm3": 4.03, "volume_Å3_per_atom": 26.64, "magnetic_order": "none", "formation_energy_with_spin_orbit_eV_per_atom": -0.819, "band_gap_with_spin_orbit_eV": 0.51, "least_direct_gap_with_spin_orbit_eV": 0.53, "dimensions_of_bonding": 3, "is_polar": false, "nearest_neighbours_Å": {"Li–Sb": 2.67, "Li–Sc": 3.04, "Rb–Sb": 3.81}, "neighbours": {"Rb": "6 Sb at 3.81 Å, 6 Li at 3.91 Å, 2 Sc at 4.34 Å and 6 Rb at 4.61 Å", "Li": "4 Sb (3 at 2.67 and 1 at 3.09 Å), 3 Sc at 3.04 Å and 3 Rb at 3.91 Å", "Sc": "6 Li at 3.04 Å and 6 Sb at 3.11 Å", "Sb": "4 Li (3 at 2.67 and 1 at 3.09 Å), 3 Sc at 3.11 Å and 3 Rb at 3.81 Å"}, "shortest_distances_of_other_pairs_Å": {"Li–Li": 3.97}, "lowest_mixture_of_other_formulas": [{"formula": "Rb2LiScSb2", "space_group": "Ibam", "share_of_atoms": 0.5, "formation_energy_eV_per_atom": -0.85, "structure_is_from": "our own calculations"}, {"formula": "Li3Sb", "space_group": "P6_3/mmc", "share_of_atoms": 0.333, "formation_energy_eV_per_atom": -0.729, "structure_is_from": "the Materials Project"}, {"formula": "ScSb", "space_group": "Fm-3m", "share_of_atoms": 0.167, "formation_energy_eV_per_atom": -1.13, "structure_is_from": "the Materials Project"}], "energy_above_that_mixture_meV_per_atom": 37}, "notes_on_the_results": {"notes": ["With a gap as narrow as this crystal's, r²SCAN+rVV10 can put the wrong valley lowest, as it does in Ge.", "No moments survive from a start with parallel spins.", "The band gap is indirect, from a point near k = (0.06, 0.06, 0) to M. The least direct gap lies at Γ. Here k is in the reciprocal axes of the conventional cell."], "on_the_method": {"known_error": "On compounds with a large volume per atom in our tests, it missed measured formation enthalpies by 0.06 eV per atom and volumes by 1.7% on average. Its competing phases and elements may have used any of our builds. Put on one zero, their energies agreed within 0.13 meV per atom in nine of ten, but about one magnetic run in fifty ended in another state."}}, "run_times": {"relaxation_and_ground_state": ["r²SCAN+rVV10 single point, 3 runs (6 atoms): from 7 s (108 k-points) to 10 s (75 k-points, spin-polarised) on 4 vCPUs (Intel Xeon), summing to 26 s.", "r²SCAN+rVV10 relaxation (6 atoms, 196 k-points, 5 steps): 16 s on 4 vCPUs (Intel Xeon).", "r²SCAN+rVV10 single point with band energies, 4 runs (6 atoms, 196 k-points): from 7 s (bands at 21 k-points) to 11 s (bands at 113 k-points) on 4 vCPUs (Intel Xeon), summing to 35 s.", "r²SCAN+rVV10+SOC single point with band energies, 2 runs (6 atoms, 108 k-points): 3 s (with a search for the band edges over many further k-points) and 9 s (bands at 9 k-points) on 16 vCPUs.", "Together these used 8.3 vCPU-minutes."]}}